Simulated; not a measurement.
{"property": "binding energies and charge levels of a defect pair", "host": "wurtzite ZnO", "formula": "ZnO", "space_group": "P6_3mc", "defect": "Al on a site of Zn next to Na on a site of Zn", "symbol": "Al_Zn–Na_Zn", "method": "The defects' values and the gaps are calculated by DFT, and not measured. The main ones are the hybrid HSE06's, with PBE0's and r²SCAN's beside them where those were obtained. The program is the DFT code, a plane-wave PAW code, at 420 eV, with one mean-value k-point in each supercell. In every functional the cell is held at r²SCAN's lattice, and the host's sites and the distances between them are r²SCAN's. At each charge r²SCAN relaxed many starts in the small cell (sites, bonds made or broken, spins and random moves), and the best of those in the main cell. HSE06 then relaxed the best few at the charges that might be stable, with further starts where a carrier might settle on one atom. PBE0, whose gap is wider, relaxed HSE06's lowest states again. Charged cells have Kumagai and Oba's correction (Phys. Rev. B 89, 195205), by our own code, with the static permittivity. Band edges are the perfect crystal's in the same functional, a hybrid's from a coarse mesh plus r²SCAN's change to a fine one, and they aren't shifted to the measured gap. As a check of the size, r²SCAN's lowest structures were relaxed again in the large cell. There is no spin–orbit coupling, dispersion term or vibrational energy. Each run's spin is collinear and fixed. Open shells with no net spin were tried only on dangling bonds in a covalent crystal, or where some moments had turned over by themselves. Holes on separate anions were mostly tried only with parallel spins, so their net spin is undecided.", "known_error": "Against 60 measured levels of pairs, most of them in Si and none a deep one in an oxide, this method's HSE06 missed by 0.09 eV on average and by at most 0.42, so close levels or spins may be in the wrong order, and 14 of the 60 came out metastable or at or beyond a band's edge. Against 18 measured binding energies HSE06 missed by 0.21 eV on average and by at most 0.74, nearly always binding too strongly. Other functionals' values weren't checked against measurements. Levels in wide-gap oxides and nitrides are probably less sure, since they move with the share of exact exchange. The large cell moved about 95% of r²SCAN's levels and bindings by 0.09 eV or less, though it tends to move a layered host's further. Searching 61 defects again, with three times the random moves, found a lower state in HSE06 for 5 of them, by 0.2 to 0.5 eV, and at 7 of 183 stable charges.", "definitions": "The two parts are nearest neighbours of their kinds of site, and an interstitial lies beside its partner or on an atom beside it. A binding energy is the separate parts' energy less the pair's, so it's positive where they attract. At a fixed charge the parts share it in the cheapest way that their counted states allow, which may leave a hole (h⁺) or an electron (e⁻) to the crystal. At a given Fermi level each has its own stable charge, and electrons come and go at that level. A neutral defect is the lowest of its neutral state and its charged ones with their carriers given to the crystal, at the band's edge or self-trapped. Each charge has the lowest sites, shape and spin that were found for it, so a level may join states on unlike sites. Levels are thermodynamic. Stable charges, structures and unlabelled values are HSE06's. A level at or just beyond an edge is of a localised state, and may lie inside the real gap, above all where HSE06's is too narrow. Another functional's values are for the same charges, from its own valence band, and may lie outside its own gap. They're left out where no such state was obtained in it, or its lowest isn't counted. A state isn't counted if a carrier has over 30% of its weight spread on the far half of the atoms, so shallow, hydrogen-like levels are missing, and such a donor or acceptor shows as charged across the gap. Nor is one in which the host breaks down at an extreme charge, by joining its anions with more holes than the parts bring or by further atoms leaving their sites, though most that have a milder charge's shape do count, as do most pairs with v_O at +2. Such states weren't searched in full. A state's energy is its cell's less the perfect cell's, with its electrons exchanged at the valence band's top and no reservoir for its atoms. Its nearest atoms are in Å from its middle. An atom's moment is the spin in its share of the cell, which can be a neighbour's dangling bond's. A small v is a vacancy.", "notes_with_values_in_HSE06_unless_they_name_another_method": ["Some of these results are doubtful; see the notes after them."], "band_gap_eV": {"HSE06": 2.53, "PBE0": 3.21, "r2SCAN": 1.24}, "binding_energies": {"at_fixed_charge": [{"reaction": "Al_Zn(+1) + Na_Zn(-1) → Al_Zn–Na_Zn(0)", "binding_eV": {"HSE06": 0.6, "PBE0": 0.6, "r2SCAN": 0.58, "r2SCAN_in_the_large_cell": 0.56}}], "by_fermi_level_in_HSE06": [{"fermi_level": "the valence band's top", "reaction": "Al_Zn(+1) + Na_Zn(-1) → Al_Zn–Na_Zn(0)", "binding_eV": {"HSE06": 0.6}}, {"fermi_level": "mid-gap", "reaction": "Al_Zn(+1) + Na_Zn(-1) → Al_Zn–Na_Zn(0)", "binding_eV": {"HSE06": 0.6}}, {"fermi_level": "the conduction band's bottom", "reaction": "Al_Zn(+1) + Na_Zn(-1) → Al_Zn–Na_Zn(0)", "binding_eV": {"HSE06": 0.6}}], "between_neutral_defects_in_HSE06": {"binding_eV": {"HSE06": 3.13}, "with_their_carriers_in_the_crystal": ["Al_Zn(+1)", "Na_Zn(-1)"]}, "further_apart_in_r2SCAN": {"charge": 0, "about": "Some pairings beyond nearest neighbours, on the nearest pair's kinds of site, each relaxed once at its spin, with no search. A negative energy means that it's bound more strongly.", "pairings": [{"sites_apart_Å": 4.56, "energy_above_the_nearest_pair_eV": {"r2SCAN": 0.23}}, {"sites_apart_Å": 4.56, "energy_above_the_nearest_pair_eV": {"r2SCAN": 0.24}}, {"sites_apart_Å": 4.56, "energy_above_the_nearest_pair_eV": {"r2SCAN": 0.25}}]}}, "stable_charges_in_HSE06": [0], "charge_transition_levels": [], "parts_alone": {"Al_Zn": {"stable_charges_in_HSE06": [1], "charge_transition_levels": []}, "Na_Zn": {"stable_charges_in_HSE06": [-1], "charge_transition_levels": []}}, "states": [{"method": "HSE06", "charge": 0, "stable_for_fermi_levels_eV": [0.0, 2.53], "net_spin_μB": 0, "structure": "One Na lies on a 4-fold site of Zn, with 4 O at 2.17 to 2.23 Å. One Al lies on a 4-fold site of Zn, with 4 O at 1.75 to 1.80 Å. Those two atoms are 3.28 Å apart.", "energy_eV": {"HSE06": 4609.958}, "of_which_Kumagai_Oba_correction_eV": 0, "nearest_atoms": ["Na -1.64 0.00 0.00", "Al 1.64 0.00 0.00", "O 0.29 -0.92 -0.61", "O 3.13 -0.82 -0.55", "O 1.62 1.71 -0.55", "O 1.62 0.01 1.80", "O -3.43 -1.02 -0.68", "O -1.63 2.07 -0.67", "O -1.63 0.02 2.19"]}], "search": {"charges_tried": [-2, -1, 0, 1, 2], "r2SCAN_relaxations_in_the_small_cell": 215, "r2SCAN_relaxations_in_the_main_cell": 6, "HSE06_relaxations": 9}, "host_crystal": {"lattice": "relaxed in r²SCAN", "primitive_cell_Å": ["3.2351 0.0000 0.0000", "-1.6176 2.8017 0.0000", "0.0000 0.0000 5.2112"], "atoms_Å": ["Zn 0.0000 1.8678 5.2096", "Zn 1.6176 0.9339 2.6040", "O 0.0000 1.8678 1.9767", "O 1.6176 0.9339 4.5823"], "static_permittivity_in_r2SCAN_xx_yy_zz": [8.8, 8.8, 9.7], "supercells": {"small": {"atoms": 72, "nearest_image_Å": 10}, "main": {"atoms": 140, "nearest_image_Å": 12.4, "matrix": [[2, 4, -1], [1, -3, -1], [-4, -3, -1]], "k_point": [0.23, -0.23, 0.25]}, "large": {"atoms": 280, "nearest_image_Å": 16}}}, "notes_on_the_results": {"notes_with_values_in_HSE06_unless_they_name_another_method": ["Na_Zn(+1) has a state whose carrier is too diffuse for this cell (37% of it is on the far half of the atoms), which isn't counted. As the cell gives it, it would be stable by up to 0.08 eV, so a level near that band may be missing.", "Na_Zn(0) has a state whose carrier is too diffuse for this cell (36% of it is on the far half of the atoms), which isn't counted. As the cell gives it, it would be stable by up to 0.20 eV, so a level near that band may be missing.", "HSE06 localised no hole on Na_Zn, so a deep level is probably missing. Published DFT with a correction for holes (Lany and Zunger, 2009, arXiv:0905.0018) puts the hole on one O, and (0/-1) at 0.79 eV above the valence band. If so, bindings between neutral defects or at a Fermi level under that one may be off by up to that much."]}, "run_times": ["search of many r²SCAN relaxations, four at a time, in the small cell, 8 runs (72 atoms): 296 to 1,064 s each on 16 vCPUs (AMD EPYC).", "r²SCAN relaxation, in the main cell, 11 runs: 40 to 126 s each on 8 vCPUs (AMD EPYC).", "HSE06 band edges, in the primitive cell (4 atoms): 8 s on 32 vCPUs (AMD EPYC).", "r²SCAN band edges, in the primitive cell, 2 runs (4 atoms): 5 to 10 s each on 32 vCPUs (AMD EPYC).", "HSE06 relaxation, in the main cell, 10 runs: 5 to 26 s each on one H100.", "r²SCAN relaxation, in the large cell: 57 s on 32 vCPUs (AMD EPYC).", "r²SCAN relaxation, in the large cell: 5 s on one H100.", "PBE0 relaxation, in the main cell, 3 runs: 5 to 11 s each on one H100.", "PBE0 band edges, in the primitive cell (4 atoms): 7 s on 32 vCPUs (AMD EPYC)."]}